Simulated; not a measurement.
{"formula": "Ba3Rh7In2", "space_group": "R-3m", "property": "relaxed structure and formation energy", "method": {"name": "r²SCAN", "program": "dft", "known_error": "On alloys and other crystals with few anions or none in our tests, it missed measured formation enthalpies by 0.05 eV per atom and volumes by 1.5% on average. Its competing phases and elements may have used any of our builds. Put on one zero, their energies agreed within 0.13 meV per atom in nine of ten, but about one magnetic run in fifty ended in another state."}, "notes": ["A learned potential took the relaxation's first steps, and DFT finished it. No distortion of lower symmetry was looked for, except any that an order of spins or orbitals brings, so the crystal may be unstable against one.", "In our tests the cohesive energies of 22 transition metals missed by 0.4 eV per atom on average, and a compound carries its elements' errors in proportion.", "The states at the Fermi level are averaged over about 0.1 eV.", "A label such as Ba1 counts that element's sites, in the structure's order.", "The formation energy is relative to bcc Ba, fcc Rh and tetragonal In.", "Our list of phases has no other structure of this formula, so none was compared."], "structure": {"cell": {"a": 5.762, "c": 25.458}, "sites": [["Ba", "3a", 0, 0, 0], ["Ba", "6c", 0, 0, 0.1385], ["Rh", "3b", 0, 0, 0.5], ["Rh", "18h", 0.1665, 0.8335, 0.4174], ["In", "6c", 0, 0, 0.334]], "relaxed_in": "r²SCAN", "before_relaxation": {"source": "a calculated one from the Alexandria database", "space_group": "R-3m", "cell": {"a": 5.806, "c": 25.913}, "sites": [["Ba", "3a", 0, 0, 0], ["Ba", "6c", 0, 0, 0.1391], ["Rh", "3b", 0, 0, 0.5], ["Rh", "18h", 0.1664, 0.8336, 0.417], ["In", "6c", 0, 0, 0.334]]}}, "values": {"formation_energy_eV_per_atom": -0.326, "energy_above_hull_meV_per_atom": 0, "cohesive_energy_eV_per_atom": 4.41, "band_gap_eV": 0.0, "states_at_fermi_level_per_eV_per_atom": 0.36, "unenhanced_sommerfeld_coefficient_mJ_per_K2_per_mol_of_atoms": 0.86, "density_g_per_cm3": 9.27, "volume_Å3_per_atom": 20.33, "magnetic_order": "none", "dimensions_of_bonding": 3, "is_polar": false, "nearest_neighbours_Å": {"Rh–Rh": 2.68, "Rh–In": 2.7, "Ba–Rh": 3.2, "Ba–In": 3.33}, "neighbours": {"Ba1": "6 In at 3.33 Å, 2 Ba at 3.53 Å and 12 Rh at 3.59 Å", "Ba2": "12 Rh (6 at 3.20, 3 at 3.27 and 3 at 3.40 Å) and 4 Ba (1 at 3.53 and 3 at 3.62 Å)", "Rh1": "6 Rh at 2.68 Å and 6 Ba at 3.40 Å [icosahedron]", "Rh2": "5 Rh (1 at 2.68 and 4 at 2.88 Å), 2 In at 2.70 and 2.73 Å and 5 Ba (2 at 3.20, 1 at 3.27 and 2 at 3.59 Å) [icosahedron]", "In": "6 Rh (3 at 2.70 and 3 at 2.73 Å), 3 Ba at 3.33 Å and 3 In at 3.33 Å"}, "lowest_mixture_of_other_formulas": [{"formula": "Ba4Rh9In6", "space_group": "R-3m", "share_of_atoms": 0.528, "formation_energy_eV_per_atom": -0.454, "structure_is_from": "our own calculations"}, {"formula": "BaRh2", "space_group": "P4_332", "share_of_atoms": 0.417, "formation_energy_eV_per_atom": -0.195, "structure_is_from": "our own calculations"}, {"formula": "Rh", "share_of_atoms": 0.056}], "energy_above_that_mixture_meV_per_atom": -5}, "notes_on_the_results": {"notes": ["The hull is built from a list of measured and predicted phases of these elements, in the same method. Most of those were relaxed by a learned potential and then loosely by DFT, which in a few left the potential's cell as it was. Where a further search of such a phase's structure and magnetic order ended lower and lowers the hull, that result counts.", "The relaxed crystal is itself among the listed phases, one from Alexandria.", "No lower state came from starting with parallel or opposed spins."]}, "run_times": {"relaxation_and_ground_state": ["The learned potential PET-MAD, first guess at the structure, which DFT may not use (12 atoms): 12 s on 4 vCPUs (AMD EPYC).", "r²SCAN single point, 7 runs (12 atoms): from 11 s (196 k-points, light settings) to 25 s (196 k-points, spin-polarised, light settings) on 4 vCPUs (AMD EPYC), summing to 2.0 min.", "r²SCAN single point, 3 runs (24 atoms, spin-polarised, light settings): from 22 s (98 k-points) to 31 s (100 k-points) on 16 vCPUs (AMD EPYC), summing to 82 s.", "r²SCAN relaxation (12 atoms, 196 k-points, 5 steps): 11 s on 16 vCPUs (AMD EPYC).", "r²SCAN single point with band energies (12 atoms, 196 k-points, bands at 98 k-points): 12 s on 16 vCPUs (AMD EPYC).", "Together these used 37 vCPU-minutes."]}}